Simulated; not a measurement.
{"material": "amorphous B₆₀N₃₀C₁₀ at 2.279 g/cm³", "nominal_atomic_percent": {"B": 60.0, "C": 10.0, "N": 30.0}, "how_its_cells_were_made": "Learned potentials (NEPs) cooled 6 melts of about 100 atoms (starting temperature 3800 to 4200 K) at 8.3 to 130 K/ps, at the stated density. Of several coolings of each, the amorphous one of lowest energy was annealed by the learned potential PET-MAD. The amorphous ones were 6 from NEP89. VASP, in r²SCAN+rVV10 without spin, then relaxed each glass's atoms at 0 K. Springs hindered gas molecules from forming while it was hot, and where there is Si they also hinder any O from bonding to C or H. The density is an input. So fast a quench leaves far more dangling bonds than a real film has, and the composition may really crystallise or unmix.", "cell": "Number 4 of 6. One cell's values scatter about the glass's.", "atoms_in_the_cell": {"B": 60, "C": 10, "N": 30}, "structure": {"method": "A learned potential's quench, last relaxed in r²SCAN+rVV10 by our DFT code.", "cubic_cell_side_angstrom": 9.533, "positions_angstrom": {"B": [[7.71, 9.24, 7.75], [2.4, 5.99, 4.21], [9.02, 6.82, 1.14], [7.4, 5.0, 3.45], [5.55, 8.84, 6.28], [2.62, 4.2, 1.65], [7.75, 4.87, 1.79], [3.53, 6.89, 5.35], [2.82, 3.54, 3.24], [4.54, 6.23, 2.02], [9.21, 1.74, 3.12], [5.87, 5.27, 2.71], [0.3, 6.27, 6.01], [8.06, 8.76, 2.82], [3.51, 1.17, 8.5], [2.82, 6.24, 7.99], [7.88, 3.15, 1.2], [8.38, 2.59, 8.17], [0.13, 8.1, 7.48], [1.49, 0.38, 2.38], [3.07, 8.74, 4.43], [5.22, 8.49, 3.12], [6.84, 2.48, 4.0], [2.49, 3.74, 5.74], [6.69, 3.6, 2.67], [1.17, 0.69, 4.98], [1.4, 2.4, 9.06], [6.3, 7.93, 4.25], [6.11, 3.6, 8.84], [5.79, 6.45, 6.94], [5.53, 9.13, 8.73], [8.47, 4.66, 0.09], [1.1, 4.87, 5.56], [8.86, 2.06, 5.8], [1.01, 1.07, 7.53], [1.85, 5.87, 1.75], [2.21, 8.43, 6.73], [6.36, 6.19, 4.05], [7.22, 9.25, 0.61], [6.38, 1.11, 2.84], [0.3, 7.1, 3.39], [8.43, 8.31, 5.41], [1.56, 3.71, 0.49], [8.09, 6.14, 4.3], [1.04, 6.04, 8.45], [2.67, 6.74, 0.12], [9.27, 0.98, 0.35], [4.68, 8.33, 5.02], [6.62, 6.88, 9.37], [1.7, 8.99, 0.01], [3.3, 8.37, 1.83], [4.28, 3.77, 7.26], [5.28, 6.69, 5.4], [1.88, 4.64, 7.91], [6.5, 2.87, 6.47], [4.5, 2.71, 4.94], [7.53, 0.92, 4.17], [3.9, 1.06, 3.1], [5.65, 4.0, 1.58], [3.75, 4.44, 0.18]], "C": [[0.55, 4.81, 9.42], [8.36, 2.17, 4.35], [7.57, 8.95, 4.35], [7.5, 0.52, 1.94], [9.17, 7.05, 4.88], [2.14, 4.41, 4.41], [3.39, 5.66, 1.17], [7.76, 6.01, 0.59], [8.56, 1.74, 1.63], [0.81, 6.17, 0.59]], "N": [[2.31, 1.71, 8.17], [5.13, 3.86, 0.32], [3.77, 3.26, 6.05], [2.11, 9.16, 5.4], [0.57, 1.37, 6.09], [0.1, 1.88, 8.56], [0.83, 0.96, 3.52], [1.45, 4.02, 6.68], [3.38, 4.62, 8.2], [3.68, 2.38, 3.7], [8.95, 7.7, 2.34], [6.27, 9.2, 7.4], [4.52, 0.52, 8.94], [5.92, 2.63, 5.16], [8.59, 8.73, 6.76], [7.91, 2.52, 6.83], [1.58, 6.52, 3.08], [2.83, 9.4, 2.83], [1.03, 0.32, 0.94], [6.21, 8.26, 0.19], [0.21, 6.69, 7.42], [4.41, 7.6, 2.32], [2.9, 7.18, 6.78], [2.7, 8.14, 0.56], [8.18, 0.03, 9.14], [1.28, 9.0, 7.95], [7.57, 3.36, 9.19], [6.07, 6.34, 8.19], [5.13, 0.46, 2.87], [5.66, 3.42, 7.52]]}}, "density": {"method": "It's an input.", "g_per_cm3": 2.28}, "pressure": {"method": "The static pressure at that density, in r²SCAN+rVV10 by our DFT code.", "known_error": "It was within 1.5 GPa of VASP's in 19 films. It depends on the quench, and isn't a prediction of a deposited film's stress.", "gpa": -2.8}, "thermal_conductivity": {"method": "Calculated by the harmonic theory of Allen and Feldman, in r²SCAN+rVV10 without spin, by our plane-wave PAW DFT code. That relaxed the cell's atoms again at its volume, to 0.003 eV/Å, and found its force constants by perturbation theory, at 500 eV and the k-point (¼, ¼, ¼). They were interpolated to 4×4×4 wavevectors, with the long-ranged forces of the Born charges. A mode's diffusivity sums its couplings to the others by the heat flux, and we gave that sum's delta function a Gaussian's standard deviation of 2.2 meV, which is four spacings of the lower half of the modes. The modes have Bose–Einstein statistics, and the structure is frozen at every temperature. Anharmonicity, the long free paths of sound waves, any electrons' heat and a film's interfaces are left out.", "known_error": "It failed its check, and can read far too low. For 17 films of silicon nitride, silicon and carbon at room temperature, it gave a median 0.7 of the measured value, and 0.4 to 1.0 for eight in ten. It told them apart no better than one constant does. Hydrogenated silicon came out at a third of the measured value, and a bulk diamond-like carbon at under a tenth. Three carbon films read 0.8 to 1.5 at room temperature, and 0.4 to 0.9 at 100 K.", "cautions": ["Some of these results are doubtful; see the notes after them."], "at_300_k_w_per_m_k": 1.56, "along_x_y_and_z_at_300_k_w_per_m_k": [1.58, 1.24, 1.87], "by_temperature_w_per_m_k": {"100 K": 0.429, "150 K": 0.752, "200 K": 1.06, "250 K": 1.34, "300 K": 1.56, "400 K": 1.89, "500 K": 2.1, "600 K": 2.24}, "notes_on_the_results": {"cautions": ["In this cell, halving or doubling the Gaussian changes the value at 100 K by 19%."]}}, "dielectric_response": {"method": "Perturbation theory in r²SCAN+rVV10 by our DFT code, on a shifted 2×2×2 mesh, with the ions' part from the harmonic modes at Γ. One soft mode can dominate that part in a cell.", "known_error": "These weren't checked against measurements, and defect levels in a quenched cell's gap can inflate them. In 16 cells the electronic constant was a median 7% above that of a method in VASP, and the static one 11%.", "electronic_dielectric_constant": 6.97, "static_dielectric_constant": 10.0, "mean_born_charges_e": {"B": 1.45, "C": -1.69, "N": -2.33}}, "run_times": ["r²SCAN+rVV10 relaxation, perturbation theory with a field and Allen–Feldman sums in our DFT code (100 atoms): 450 s on 16 vCPUs (AMD EPYC)."]}